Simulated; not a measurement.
{"formula": "Hg2BrF2", "space_group": "P-1", "property": "spin–orbit splittings at the band edges", "method": {"name": "r²SCAN with spin–orbit coupling", "program": "dft", "known_error": "In our tests on 11 semiconductors with no atom heavier than tellurium, r²SCAN's split-off energies were typically 5% under the measured ones (in Carrier and Wei, arXiv:cond-mat/0403409), while its gaps are usually too narrow, and its spin splittings have had only one test against measurement (Sakano et al., arXiv:1205.3005)."}, "notes": ["The bands, and so the gap, were made self-consistent with spin–orbit coupling, with no atom moved.", "The crystal has an inversion, which with time reversal keeps every level twofold, so no band's spins are split.", "Coordinates of k are in the reciprocal axes of the conventional cell.", "The remaining notes are on the crystal's structure and ground state.", "The gap of a halide in r²SCAN+rVV10 is typically 25 to 35% too narrow, by our tests."], "caution": "The crystal's structure or ground state is in some doubt; see the notes after the results.", "structure": {"cell": {"a": 3.997, "b": 6.711, "c": 8.417, "alpha": 108.21, "beta": 96.29, "gamma": 105.24}, "sites": [["Hg", "2i", 0.0979, 0.4851, 0.3583], ["Hg", "2i", 0.3215, 0.1894, 0.9237], ["Br", "2i", 0.2201, 0.9589, 0.3172], ["F", "2i", 0.1928, 0.8017, 0.9144], ["F", "2i", 0.4622, 0.5014, 0.1793]], "relaxed_in": "r²SCAN+rVV10", "starting_structure": "a calculated one from the Alexandria database"}, "values": {"r²SCAN_gap_without_the_coupling_eV": 2.14, "r²SCAN_gap_with_the_coupling_eV": 2.09, "valence_top_at": "near k = (−0.26, 0.6, 0.03)", "conduction_bottom_at": "near k = (−0.06, 0.01, 0.36)", "valence_spin_splitting_meV": 0, "valence_spin_splitting_coefficient_α_eV_Å": 0, "conduction_spin_splitting_meV": 0, "conduction_spin_splitting_coefficient_α_eV_Å": 0}, "ground_state": {"method": "r²SCAN+rVV10", "program": "dft", "energy_above_hull_meV_per_atom": 20, "magnetic_order": "none"}, "notes_on_the_results": {"notes": ["Without the coupling, neither edge is a threefold level that lies clear of the other bands, so no split-off energy is given.", "The remaining notes are on the crystal's structure and ground state.", "The crystal's relaxation moved far from the starting structure.", "The crystal's strongest bonds, judged by their lengths, formed chains before its relaxation, and now form a three-dimensional network."]}, "run_times": {"this_property": ["r²SCAN single point (10 atoms, 60 k-points): 10 s on 4 vCPUs (Intel Xeon).", "r²SCAN single point (10 atoms, 240 k-points): 18 s on 16 vCPUs (Intel Xeon).", "r²SCAN single point with band energies, 2 runs (10 atoms, 60 k-points): 5 s (bands at 90 k-points) and 8 s (bands at 216 k-points) on 16 vCPUs.", "r²SCAN single point with band energies, 2 runs (10 atoms, 60 k-points): 16 s (bands at 15 k-points) and 25 s (bands at 45 k-points) on 4 vCPUs (Intel Xeon).", "r²SCAN+SOC single point with band energies (10 atoms, 60 k-points, with a search for the band edges over many further k-points): 12 s on 16 vCPUs (AMD EPYC).", "Together these used 15 vCPU-minutes."]}}